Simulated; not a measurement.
{"material": "amorphous Zn₆₄Mg₃₀Sn₆ oxide", "family": "amorphous oxide semiconductors", "design": {"base": "Zn", "second": "Mg", "second_percent": 30, "third": "Sn", "third_percent": 6, "fourth": null, "fourth_percent": 0}, "nominal_atomic_percent": {"Mg": 14.56, "O": 51.46, "Sn": 2.91, "Zn": 31.07}, "method": "One cell of this glass, which learned potentials quenched from the melt and DFT then relaxed. One cell's values scatter about the glass's. Springs kept the hot anions from pairing. So fast a quench leaves more disorder than a real glass has, and the composition may really crystallise or unmix. VASP then calculated the cells in r²SCAN+rVV10 at one k-point, without spin. A cell counts as relaxed if no force is over 0.15 eV/Å. A learned potential proposes how the ions follow a strain or a field, and directions in which it slides are pinned. That can leave one cell's modulus a fifth too high. The moduli are Voigt's averages, an upper bound. Neighbours are counted within 1.32 times the cation's usual distance to its three nearest anions, and their means are over the cations. The mean bond length averages each kind of bond's median. The formation energy is from the elements' crystals and molecules, whose runs had their own cutoff and k-meshes, with no correction. The electrons' responses are plain r²SCAN's. ε∞ is from our DFT code, by perturbation theory on a 3×3×3 mesh, with the cells as VASP had relaxed them. The ions' part of κ is VASP's, with Born charges from a finite field at one k-point. The spectrum is VASP's, of independent electrons on a 3×3×3 mesh, with the empty bands raised by HSE06's shift. Tauc's line is fitted where α is 30,000 to 200,000 per cm, and no gap is given where it ends well below the cells' lowest transitions. The index is at 633 nm, from our DFT code's ε∞, with that spectrum's dispersion.", "check_against_measurements": {"summary": "Against measurements on dense films and bulk glasses of oxides and oxynitrides, this method's mean error, and its root-mean-square error in a change, were: density 1% low and 5% (45 cases); Young's modulus 18% low and 21% (29 cases); index 1% high and 3% (34 cases); dielectric constant κ 3% low and 37% (76 cases); Tauc gap 13% low and 23% (31 cases, and 1 with no value). Over amorphous materials of all sorts, they were 1% high and 2% for 50 bond lengths, and 1% high and 13% for 53 coordination numbers. No formation energy or thermal conductivity was compared. Those cases had ε∞ from VASP's finite field at one k-point, so the index and κ with our DFT code's ε∞ haven't been compared with measurements.", "properties": {"density": {"bar": "met", "least_change_taken_as_resolved": "12%"}, "Young's modulus": {"bar": "missed, with an error in a change of 21% (23% among films), against a bar of 11% and 64% for predicting no change", "least_change_taken_as_resolved": "26%"}, "refractive index": {"bar": "missed, with an error in a change of 4.1% among films, against a bar of 3.5% and 19% for predicting no change", "least_change_taken_as_resolved": "7%"}, "dielectric constant κ": {"bar": "missed, with an error in a change of 37% (45% among films), against a bar of 15% and 90% for predicting no change", "least_change_taken_as_resolved": "57%"}, "mean bond length": {"bar": "missed, with an error in a change of 2.7% among films, against a bar of 2% and 22% for predicting no change", "least_change_taken_as_resolved": "4%"}, "mean coordination number": {"bar": "missed, with an error in a change of 13% (15% among films), against a bar of 10% and 69% for predicting no change", "least_change_taken_as_resolved": "17%"}}}, "atoms_in_the_cell": {"Mg": 15, "O": 53, "Sn": 3, "Zn": 32}, "density_g_per_cm3": 4.817, "youngs_modulus_gpa": 95.189, "mean_coordination": 4.26, "mean_bond_length_angstrom": 1.991, "formation_energy_ev_per_atom": -1.909, "static_dielectric_constant": 10.883, "refractive_index": 1.992, "bulk_modulus_gpa": 93.886, "shear_modulus_gpa": 35.758, "electronic_dielectric_constant": 3.775, "hse06_gap_between_levels_at_gamma_ev": 2.507, "failures": [], "structure_from_the_learned_potential": {"cubic_cell_side_angstrom": 10.845, "positions_angstrom": {"Mg": [[8.96, 3.295, 9.157], [10.593, 10.398, 0.203], [1.149, 5.895, 10.093], [10.353, 2.142, 6.446], [9.774, 7.315, 1.597], [7.797, 9.335, 10.141], [6.928, 1.587, 6.605], [4.329, 10.156, 6.961], [10.365, 1.411, 3.076], [7.816, 6.115, 4.327], [3.485, 3.907, 0.13], [2.225, 2.707, 2.634], [9.15, 6.012, 9.661], [0.975, 9.587, 3.09], [9.492, 10.301, 5.708]], "O": [[7.1, 0.104, 1.834], [9.598, 2.457, 4.652], [5.628, 7.442, 2.328], [5.149, 1.04, 7.439], [0.589, 3.752, 6.821], [5.833, 8.552, 10.505], [3.23, 4.619, 1.986], [2.647, 8.524, 2.507], [8.492, 5.997, 0.691], [9.909, 1.283, 1.024], [8.885, 2.038, 7.733], [5.63, 5.652, 8.544], [6.74, 6.709, 5.833], [2.14, 2.562, 0.682], [3.581, 9.956, 5.085], [7.252, 0.355, 9.875], [7.684, 3.202, 10.692], [6.314, 1.758, 4.664], [7.78, 10.654, 6.599], [2.354, 7.609, 10.006], [9.545, 10.451, 3.74], [9.615, 9.849, 9.373], [2.499, 9.547, 7.706], [7.973, 7.567, 9.248], [5.46, 8.63, 7.236], [5.79, 5.282, 0.682], [2.562, 4.756, 9.447], [9.214, 8.456, 6.345], [6.696, 3.589, 6.194], [2.971, 6.703, 6.845], [9.551, 5.602, 5.259], [0.341, 3.462, 2.563], [10.624, 4.097, 9.954], [3.275, 2.571, 4.332], [0.019, 6.716, 8.518], [4.201, 10.814, 10.262], [8.157, 8.577, 1.085], [4.071, 6.962, 4.332], [0.951, 8.409, 4.794], [1.437, 5.228, 4.372], [0.019, 8.989, 1.502], [8.864, 7.57, 3.414], [6.45, 9.361, 4.161], [2.112, 1.792, 8.554], [8.596, 4.929, 8.185], [7.522, 4.529, 3.245], [4.47, 10.603, 2.535], [1.384, 0.699, 3.196], [0.265, 0.255, 6.522], [4.748, 2.86, 9.767], [1.425, 10.486, 10.158], [0.583, 6.312, 1.082], [3.755, 3.863, 6.694]], "Sn": [[8.087, 9.407, 2.915], [4.401, 8.764, 3.456], [6.741, 7.07, 0.686]], "Zn": [[9.595, 8.269, 8.196], [1.077, 0.116, 8.309], [6.059, 7.563, 8.698], [6.007, 0.51, 3.424], [5.402, 10.204, 0.797], [8.018, 1.357, 0.548], [4.957, 3.079, 5.313], [10.127, 7.451, 4.981], [1.846, 7.642, 8.078], [7.636, 4.312, 1.417], [1.237, 3.497, 8.683], [7.75, 3.13, 4.529], [2.626, 1.141, 10.452], [2.186, 3.867, 5.567], [10.434, 4.229, 4.224], [4.524, 5.845, 2.499], [10.184, 5.278, 7.082], [3.84, 2.409, 7.957], [3.128, 0.663, 4.005], [6.107, 4.23, 9.845], [7.157, 8.782, 6.148], [7.03, 5.222, 7.093], [8.594, 0.274, 8.335], [2.206, 6.885, 4.981], [3.75, 5.308, 8.031], [1.675, 8.035, 0.941], [1.425, 5.266, 2.407], [4.847, 7.069, 6.139], [5.572, 1.099, 9.382], [1.681, 9.809, 5.906], [0.156, 2.94, 0.646], [3.059, 9.359, 9.779]]}}, "structure_relaxed_by_dft": {"cubic_cell_side_angstrom": 10.807, "positions_angstrom": {"Mg": [[8.927, 3.285, 9.13], [10.564, 10.364, 0.213], [1.152, 5.875, 10.055], [10.321, 2.129, 6.425], [9.726, 7.277, 1.591], [7.774, 9.29, 10.099], [6.904, 1.588, 6.577], [4.306, 10.137, 6.93], [10.328, 1.417, 3.06], [7.762, 6.104, 4.298], [3.496, 3.898, 0.144], [2.22, 2.703, 2.626], [9.124, 5.998, 9.627], [0.957, 9.556, 3.082], [9.462, 10.259, 5.676]], "O": [[7.085, 0.107, 1.825], [9.563, 2.434, 4.64], [5.626, 7.399, 2.346], [5.122, 1.055, 7.393], [0.589, 3.736, 6.789], [5.794, 8.509, 10.467], [3.217, 4.58, 2.005], [2.63, 8.502, 2.497], [8.446, 5.966, 0.679], [9.886, 1.278, 1.012], [8.853, 2.037, 7.704], [5.611, 5.647, 8.516], [6.708, 6.699, 5.808], [2.141, 2.554, 0.682], [3.575, 9.904, 5.063], [7.231, 0.335, 9.826], [7.652, 3.177, 10.645], [6.297, 1.763, 4.64], [7.759, 10.622, 6.567], [2.378, 7.559, 9.974], [9.532, 10.415, 3.72], [9.603, 9.818, 9.343], [2.49, 9.517, 7.679], [7.954, 7.549, 9.192], [5.433, 8.621, 7.208], [5.735, 5.245, 0.676], [2.554, 4.726, 9.428], [9.188, 8.422, 6.308], [6.676, 3.584, 6.185], [2.958, 6.68, 6.828], [9.482, 5.569, 5.239], [0.332, 3.444, 2.559], [10.583, 4.094, 9.915], [3.267, 2.566, 4.318], [0.027, 6.693, 8.489], [4.207, 10.778, 10.215], [8.116, 8.535, 1.07], [4.051, 6.919, 4.314], [0.946, 8.386, 4.772], [1.401, 5.222, 4.357], [10.8, 8.953, 1.506], [8.83, 7.533, 3.396], [6.434, 9.336, 4.137], [2.081, 1.763, 8.53], [8.564, 4.912, 8.167], [7.439, 4.521, 3.233], [4.455, 10.563, 2.515], [1.381, 0.701, 3.188], [0.259, 0.252, 6.506], [4.728, 2.846, 9.727], [1.442, 10.412, 10.15], [0.567, 6.293, 1.067], [3.742, 3.868, 6.67]], "Sn": [[8.072, 9.373, 2.892], [4.391, 8.724, 3.437], [6.692, 7.03, 0.688]], "Zn": [[9.568, 8.244, 8.154], [1.055, 0.084, 8.302], [6.033, 7.556, 8.658], [5.985, 0.506, 3.417], [5.403, 10.177, 0.788], [7.996, 1.345, 0.539], [4.946, 3.075, 5.297], [10.102, 7.402, 4.954], [1.831, 7.631, 8.053], [7.58, 4.286, 1.408], [1.23, 3.477, 8.654], [7.732, 3.131, 4.52], [2.627, 1.122, 10.429], [2.179, 3.864, 5.545], [10.388, 4.216, 4.208], [4.508, 5.803, 2.539], [10.142, 5.258, 7.053], [3.797, 2.406, 7.923], [3.136, 0.658, 3.983], [6.091, 4.213, 9.792], [7.131, 8.751, 6.123], [7.011, 5.224, 7.074], [8.582, 0.267, 8.298], [2.192, 6.865, 4.97], [3.737, 5.295, 8.024], [1.664, 8.025, 0.922], [1.416, 5.262, 2.397], [4.819, 7.043, 6.126], [5.572, 1.105, 9.333], [1.672, 9.787, 5.88], [0.162, 2.942, 0.638], [3.094, 9.305, 9.74]]}}, "run_times": ["r²SCAN response to a field in our DFT code, 4 runs (99 to 103 atoms): 25 to 33 s each on one H100."]}